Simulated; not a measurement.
{"subject": "A step of wet etching: the Si–H bond of SiH–H on an edge of a ten-atom cage cut from silicon and capped with H, as on a (100) face, attacked in water by peracetic acid with HF, as an oxidant, with 3 further water molecules", "context": "The cluster is a free molecule that stands for one site of silicon, with no lattice to hold it. The etchant is met in mixtures of HF, H₂O₂ and acetic acid. Clusters and etchants are crossed systematically, so this needn't be a workable etch, and one step's rate isn't a film's etch rate.", "cluster_smiles": "[SiH2]1[SiH]2[SiH2][SiH]3[SiH2][SiH]1[SiH2][SiH]([SiH2]2)[SiH:1]3[H:2]", "etchant_smiles": "[OH:3][O:4]C(C)=O.F", "numbered_atoms": "1 is the centre, 2 leaves it, and 3 or an atom like it attacks, and parts from 4. Protons on N, O, S and halogens are free to move, so the names are of the starting forms.", "total_charge": 0, "method": {"search": "A learned potential (OrbMol-v2), with a correction for the solvent that we fitted to DFT, searched at random for the complexes, intermediates and saddles, with protons passing directly or by way of the other molecules. It kept only paths on which the named etchant breaks the named bond, though a water may bind the centre too, and which leave the cluster's other bonds whole. So an attack by another of the molecules, on another bond or on a capping group may be faster. Most of that search ran on a quicker network that we taught to copy the potential, which then refined the lowest. A further search sought only a 1,2-shift, in which the oxidant's O binds one end of the bond, and the other end moves on to it as the oxidant splits. All structures are closed shells, so no path by way of radicals, or of the solid's own electrons and holes, was searched.", "structures_and_vibrations": "B3LYP-D4 in PySCF, in a C-PCM continuum of water with SMD's radii (but at least 2 Å for metals), then converged the lowest candidates, followed each saddle downhill to both its ends by relaxations in short steps, and gave the vibrations, by differences of its forces. Its basis is def2-SVP on H to F, and def2-TZVP on heavier atoms without the main groups' f functions, with diffuse functions on N, chalcogens and halogens. Every structure, vibration and energy here is from DFT or beyond. ", "energies": "Final energies are single points by PySCF, in the def2-TZVPD basis with density fitting, in SMD's continuum of water at 25 °C, with SMD18's radii for Br and I and at least 2 Å for each metal. Elements past Kr have def2's scalar-relativistic core potentials, and there is no other relativity, no spin–orbit coupling and no counterpoise correction. The second continuum is C-PCM, with 1.2 times the van der Waals radii (1.32 Å for H, and at least 2.4 Å for metals) and no surface tensions. The values in a vacuum are on the same structures. There most ions with two or more negative charges don't bind their last electrons, which only the basis holds in. CCSD(T) is a composite estimate of its basis limit in a vacuum, with ωB97M-V's solvation energy added: Hartree–Fock in quadruple zeta, MP2's correlation extrapolated from triple and quadruple zeta (both by PySCF), and Psi4's DLPNO-CCSD(T) less its local MP2 in triple zeta, with its normal cut-offs, but for a tight one on pairs and looser ones on triples. The bases are jun-cc-pV(n+d)Z for H, B to F and Al to Cl, cc-pwCVnZ for the d block, and aug-cc-pwCVnZ less its highest diffuse shell for the heavier p block, with core potentials from Cu on. The d block's outer cores and the heavier p block's d shells are correlated, and other cores are frozen. On 14 small reactions of ours, the local approximation was 0.014 eV (0.6% of their mean size) from canonical CCSD(T) on average, and at most 0.04 eV (3%), and bound every complex a little too weakly.", "charges_and_bond_orders": "Charges, Wiberg's bond orders (both in intrinsic atomic orbitals) and frontier levels are ωB97M-V's in SMD. Atoms are numbered by their lines in that point's own structure, and angles are in degrees.", "free_energies": "A free energy adds to each method's energy the zero-point and thermal terms of a rigid rotor and harmonic oscillator, with Grimme's free-rotor entropy for soft modes, at 1 mol/L. Each state is the lowest arrangement that was found for it, with no symmetry number or entropy of conformers, so values are for one bond. Changes of conformer and of hydrogen bonds, the moves of protons away from an intermediate's centre or within the reactants' and products' complexes, and a metal's uptake of water are all taken to be fast.", "barriers_and_rates": "The barrier is the largest rise in free energy along the path, from the separate reactants, their complex, or any intermediate that is reached before that rise's top. B3LYP-D4, with estimated thermal terms, judges which minima off the path are so reached. But where such a minimum seemed deep enough to raise the barrier, and its way in lay within about 30 kJ/mol of that top, ωB97M-V at 25 °C settles it for all methods. Every method's barrier is along the path that is lowest by ωB97M-V, which needn't be its own lowest. Rates are Eyring's, with no tunnelling or recrossing. The continuum is that of pure water at 25 °C at every temperature, which is a rough stand-in for a hot or concentrated bath, and its own entropy is counted in the energy. Bringing molecules together costs a gas's entropy here, so a barrier from the separate reactants probably grows too fast with temperature, by roughly 15 kJ/mol in 100 K, and these rates give no reliable activation energy."}, "known_errors": "These calculations missed their check against measurements, in every method. On 31 measured rates of molecules in water, ωB97M-V's barriers are 13 kJ/mol (17%) off on average, which is over a hundredfold in rate. It orders 49 of 53 clearly different pairs of molecules' rates rightly, but its differences are about as far off as the measured ones are large. Against 19 etch rates of Si, Ge and their compounds, each taken as one site's barrier, it's 27 kJ/mol (30%) off, and orders only 16 of 21 clear pairs rightly, so it doesn't predict selectivities. Its 22 activation energies are 30 kJ/mol (51%) too low on average. No molecule tested an oxidation, fluoride's attack on Si, or any bond of Si or Ge but Si–O, and nothing tested HfO₂, ZrO₂, a low-k film or any III–V compound but AlN. For Si–Si and Si–H bonds, ωB97M-V's barriers are 4 kJ/mol (5%) off on average against five etch rates of silicon, in baths with no oxidant. In our oxidations by peroxides, ωB97M-V is on average 14 kJ/mol (about 12% of the barrier) above CCSD(T) at 100 highest saddles whose O–O is over 1.7 Å, by up to 49, but on average level with it at 292 shorter ones. So a barrier with a long O–O is probably too high, and its choice between two mechanisms with unlike O–O lengths is unreliable. The products' complex is the lowest oxidised form that was found, which may lie further steps beyond the last saddle. In our own tests, three new searches in place of the one, with an earlier and less thorough way of following them up, moved 102 barriers by 4 kJ/mol (6%) on average, 13 of them by over 10, and by at most 26. Converging and vibrating the structures again in a triple-zeta basis on every atom moved 21 smaller cases' barriers by 1.2 kJ/mol (1.4%) on average, and by at most 4. The forces leave out the grid's response. Adding it, on a finer grid, moved 34 structures' free energies by 0.3 kJ/mol on average (0.4% of a typical barrier), and by at most 3.", "separate_reactants": {"about": "The zero of every level is the cluster alone at 1 mol/L, and the etchant together with its waters at 1 mol/L, each in the continuum. That leaves out the coming together of C₂H₄O₃ and HF from a dilute bath, whose free energy is +7 kJ/mol by ωB97M-V at 1 mol/L, from three waters round each.", "cluster": {"centre": "Si10", "centre's_charge": 0.24, "centre's_neighbours": [{"atoms": "Si10–H25", "group": "H, which leaves", "length_ang": 1.49, "bond_order": 0.96, "charge": -0.1}, {"atoms": "Si10–Si4", "group": "SiH(Si)(Si)", "length_ang": 2.348, "bond_order": 0.99, "charge": 0.03, "angle_from_the_leaving_atom": 110}, {"atoms": "Si10–Si8", "group": "SiH(Si)(Si)", "length_ang": 2.347, "bond_order": 0.99, "charge": 0.03, "angle_from_the_leaving_atom": 110}, {"atoms": "Si10–H26", "group": "H", "length_ang": 1.49, "bond_order": 0.96, "charge": -0.1, "angle_from_the_leaving_atom": 108}], "highest_filled_eV": -9.508, "lowest_empty_eV": 0.382}, "etchant_with_its_waters": {"molecules": "C₂H₄O₃ + HF + 3 H₂O", "highest_filled_eV": -11.069}}, "mechanism": "oxidation in one step", "lowest_path_found": [{"point": "the reactants' complex", "molecules": "Si₁₀H₁₆ + C₂H₄O₃ + F⁻ + H₃O⁺ + 2 H₂O", "free_energy_at_25_C_kJ_per_mol": {"ωB97M-V": 25.6, "PBE0-D3(BJ)": 20.6, "r²SCAN-D4": 25.5, "LC-ωPBE-D3(BJ)": 18.9}, "energy_without_thermal_terms_by_ωB97M-V_kJ_per_mol": -25.4, "centre": "Si10", "centre's_charge": 0.24, "centre's_neighbours": [{"atoms": "Si10–H11", "group": "H, which leaves", "length_ang": 1.484, "bond_order": 0.96, "charge": -0.1}, {"atoms": "Si10–Si4", "group": "SiH(Si)(Si)", "length_ang": 2.347, "bond_order": 0.99, "charge": 0.04, "angle_from_the_leaving_atom": 110}, {"atoms": "Si10–Si8", "group": "SiH(Si)(Si)", "length_ang": 2.346, "bond_order": 0.99, "charge": 0.03, "angle_from_the_leaving_atom": 112}, {"atoms": "Si10–H35", "group": "H", "length_ang": 1.491, "bond_order": 0.96, "charge": -0.11, "angle_from_the_leaving_atom": 108}]}, {"point": "saddle 1", "what": "Between the two ends of its descents, Si10–O12 forms, H11–O12 forms, Si10–H11 breaks, O12–O13 breaks, H40 moves from O19 to F17, H43 moves from O12 to O19, H45 moves from O20 to O16 and H46 moves from F17 to O20.", "unstable_mode_per_cm": "588i", "that_mode_mostly_changes": ["H11–O12", "O12–O13"], "free_energy_at_25_C_kJ_per_mol": {"ωB97M-V": 132.9, "PBE0-D3(BJ)": 110.2, "r²SCAN-D4": 81.1, "LC-ωPBE-D3(BJ)": 150.2, "ωB97M-V in C-PCM": 143.4}, "energy_without_thermal_terms_by_ωB97M-V_kJ_per_mol": 84.8, "centre": "Si10", "centre's_charge": 0.56, "centre's_neighbours": [{"atoms": "Si10–H11", "group": "H, which leaves", "length_ang": 1.564, "bond_order": 0.66, "charge": -0.11}, {"atoms": "Si10–Si4", "group": "SiH(Si)(Si)", "length_ang": 2.431, "bond_order": 0.82, "charge": -0.05, "angle_from_the_leaving_atom": 87}, {"atoms": "Si10–Si8", "group": "SiH(Si)(Si)", "length_ang": 2.356, "bond_order": 0.94, "charge": -0.01, "angle_from_the_leaving_atom": 123}, {"atoms": "Si10–O12", "group": "O(O)", "length_ang": 1.825, "bond_order": 0.43, "charge": -0.53, "hydrogen_bonds_accepted": 1, "angle_from_the_leaving_atom": 62}, {"atoms": "Si10–H35", "group": "H", "length_ang": 1.494, "bond_order": 0.9, "charge": -0.16, "angle_from_the_leaving_atom": 122}], "other_changing_bonds": [{"atoms": "H11–O12", "length_ang": 1.764, "bond_order": 0.18}, {"atoms": "O12–O13", "length_ang": 1.676, "bond_order": 0.69}, {"atoms": "O16–H45", "length_ang": 1.539, "bond_order": 0.17}, {"atoms": "F17–H40", "length_ang": 1.096, "bond_order": 0.45}, {"atoms": "O19–H40", "length_ang": 1.263, "bond_order": 0.37}, {"atoms": "O20–H45", "length_ang": 1.025, "bond_order": 0.65}]}, {"point": "the products' complex", "molecules": "Si₁₀H₁₆O + C₂H₄O₂ + HF + 3 H₂O", "free_energy_at_25_C_kJ_per_mol": {"ωB97M-V": -394.0, "PBE0-D3(BJ)": -394.8, "r²SCAN-D4": -388.5, "LC-ωPBE-D3(BJ)": -398.3, "ωB97M-V in C-PCM": -387.3}, "energy_without_thermal_terms_by_ωB97M-V_kJ_per_mol": -462.2, "centre": "Si10", "centre's_charge": 0.72, "centre's_neighbours": [{"atoms": "Si10–H11", "group": "H(O), which leaves", "length_ang": 2.31, "bond_order": 0, "charge": 0.38}, {"atoms": "Si10–Si4", "group": "SiH(Si)(Si)", "length_ang": 2.351, "bond_order": 0.95, "charge": -0.02}, {"atoms": "Si10–Si8", "group": "SiH(Si)(Si)", "length_ang": 2.35, "bond_order": 0.95, "charge": -0.01}, {"atoms": "Si10–O12", "group": "OH", "length_ang": 1.674, "bond_order": 0.73, "charge": -0.86, "hydrogen_bonds_accepted": 2}, {"atoms": "Si10–H35", "group": "H", "length_ang": 1.487, "bond_order": 0.93, "charge": -0.13}]}], "barrier": {"at_25_C_kJ_per_mol": {"ωB97M-V": 132.9, "PBE0-D3(BJ)": 110.2, "r²SCAN-D4": 81.1, "LC-ωPBE-D3(BJ)": 150.2, "ωB97M-V in C-PCM": 143.4}, "range_over_the_methods_kJ_per_mol": 69.1, "that_range_as_percent_of_ωB97M-V's_barrier": 52, "by_ωB97M-V_it_runs": "from the separate reactants to saddle 1", "its_parts_by_ωB97M-V_kJ_per_mol": {"energy_in_a_vacuum": 97.7, "the_continuum": -12.8, "zero_point_energy": -7.0, "thermal_enthalpy": 1.4, "minus_T_times_entropy": 53.7}, "the_same_rise_by_the_structures'_B3LYP-D4_kJ_per_mol": 119.4}, "rates": [{"celsius": 25, "barrier_by_ωB97M-V_kJ_per_mol": 132.9, "log10_of_the_rate_per_second_with_1_mol_per_L_of_etchant_with_its_parts_together": {"ωB97M-V": -10.5, "PBE0-D3(BJ)": -6.5, "r²SCAN-D4": -1.4, "LC-ωPBE-D3(BJ)": -13.5, "ωB97M-V in C-PCM": -12.3}}, {"celsius": 80, "barrier_by_ωB97M-V_kJ_per_mol": 143.7, "log10_of_the_rate_per_second_with_1_mol_per_L_of_etchant_with_its_parts_together": {"ωB97M-V": -8.4, "PBE0-D3(BJ)": -5.0, "r²SCAN-D4": -0.7, "LC-ωPBE-D3(BJ)": -10.9, "ωB97M-V in C-PCM": -9.9}}], "rival_saddles": [{"between_the_same_states_as": "saddle 1", "point": "saddle 2", "what": "Between the two ends of its descents, Si10–O12 forms, H11–O13 forms, Si10–H11 breaks and O12–O13 breaks.", "unstable_mode_per_cm": "778i", "that_mode_mostly_changes": ["Si10–H11", "H11–O13", "O12–O13", "Si10–O12"], "free_energy_at_25_C_kJ_per_mol": {"ωB97M-V": 144.9, "PBE0-D3(BJ)": 109.8, "r²SCAN-D4": 75.7, "LC-ωPBE-D3(BJ)": 159.8, "ωB97M-V in C-PCM": 151.3}, "energy_without_thermal_terms_by_ωB97M-V_kJ_per_mol": 103.4, "centre": "Si10", "centre's_charge": 0.27, "centre's_neighbours": [{"atoms": "Si10–H11", "group": "H, which leaves", "length_ang": 1.589, "bond_order": 0.64, "charge": 0.01}, {"atoms": "Si10–Si4", "group": "SiH(Si)(Si)", "length_ang": 2.34, "bond_order": 0.99, "charge": 0.05, "angle_from_the_leaving_atom": 103}, {"atoms": "Si10–Si8", "group": "SiH(Si)(Si)", "length_ang": 2.341, "bond_order": 0.99, "charge": 0.04, "angle_from_the_leaving_atom": 105}, {"atoms": "Si10–O12", "group": "OH(O)", "length_ang": 2.916, "bond_order": 0.11, "charge": -0.44, "hydrogen_bonds_accepted": 0, "angle_from_the_leaving_atom": 9}, {"atoms": "Si10–H35", "group": "H", "length_ang": 1.486, "bond_order": 0.96, "charge": -0.09, "angle_from_the_leaving_atom": 107}], "other_changing_bonds": [{"atoms": "H11–O13", "length_ang": 3.122, "bond_order": 0.05}, {"atoms": "O12–O13", "length_ang": 1.759, "bond_order": 0.6}]}], "net_reaction": {"about": "That bond's reaction with the neutral reagent, between separate molecules in the continuum with no explicit water, each at 1 mol/L but for water, which is pure. The path's own products may differ from these, as by taking up water. Against eight measured equilibria, ωB97M-V's net reactions are 28 kJ/mol (109%) too favourable for the four in which HF replaces a borate's OH, and 6 (47%) off on average for the rest.", "smiles": "CC(=O)OO + [SiH2]1[SiH]2[SiH2][SiH]3[SiH2][SiH]1[SiH2][SiH]([SiH2]2)[SiH2]3 >> CC(=O)O + O[SiH]1[SiH]2[SiH2][SiH]3[SiH2][SiH]([SiH2]2)[SiH2][SiH]1[SiH2]3", "free_energy_at_25_C_kJ_per_mol": {"ωB97M-V": -404.9, "PBE0-D3(BJ)": -396.0, "r²SCAN-D4": -391.3, "LC-ωPBE-D3(BJ)": -406.4, "CCSD(T)": -412.1, "ωB97M-V in C-PCM": -400.5}, "energy_without_thermal_terms_by_ωB97M-V_kJ_per_mol": -414.1}, "starts_in_the_search": 10235, "doubts": ["Some of these results are doubtful; see the notes after them."], "series": ["Si–H on cages cut from silicon, in which what changes is the site", "SiH–H on an edge of a ten-atom cage cut from silicon and capped with H, as on a (100) face with each etchant"], "structures_ang": {"the separate cluster": ["Si 2.608 -0.470 -0.555", "Si 1.339 -1.629 1.045", "Si -0.480 -2.666 -0.016", "Si -1.821 -1.046 -1.058", "Si -0.543 0.114 -2.649", "Si 1.279 1.159 -1.601", "Si 0.479 2.664 0.014", "Si -0.793 1.516 1.619", "Si 0.545 -0.113 2.651", "Si -2.605 0.468 0.556", "H 3.126 -1.426 -1.574", "H 3.776 0.179 0.103", "H 2.189 -2.660 1.708", "H -1.287 -3.418 0.986", "H 0.016 -3.638 -1.030", "H -2.979 -1.706 -1.727", "H -0.052 -0.833 -3.688", "H -1.392 1.138 -3.322", "H 2.089 1.896 -2.615", "H -0.364 3.701 -0.643", "H 1.624 3.352 0.674", "H -1.299 2.478 2.642", "H -0.253 -0.840 3.678", "H 1.694 0.539 3.339", "H -3.433 -0.253 1.562", "H -3.466 1.494 -0.097"], "the reactants' complex": ["Si -1.721 3.772 2.453", "Si -2.818 1.708 2.675", "Si -1.470 0.268 3.947", "Si 0.583 -0.065 2.858", "Si 1.668 2.002 2.618", "Si 0.332 3.463 1.357", "Si -0.080 2.547 -0.764", "Si -1.118 0.453 -0.547", "Si -3.171 0.773 0.550", "Si 0.161 -1.020 0.756", "H 1.439 -1.371 0.087", "O 2.927 -2.635 -2.920", "O 3.501 -1.760 -1.946", "C 3.038 -0.495 -2.027", "C 3.742 0.391 -1.046", "O 2.174 -0.141 -2.805", "F 1.337 -4.100 -1.625", "O -0.675 -3.497 -2.703", "O 0.046 -1.397 -4.074", "O -2.727 -3.020 -1.104", "H -2.570 4.716 1.673", "H -1.495 4.368 3.799", "H -4.128 1.906 3.361", "H -1.241 0.854 5.297", "H -2.159 -1.041 4.129", "H 1.433 -0.989 3.664", "H 2.987 1.814 1.954", "H 1.916 2.590 3.964", "H 1.025 4.777 1.211", "H 1.190 2.436 -1.528", "H -0.987 3.456 -1.522", "H -1.366 -0.128 -1.895", "H -3.880 -0.530 0.693", "H -4.039 1.677 -0.255", "H -0.608 -2.283 0.948", "H 2.315 -3.220 -2.354", "H 4.443 -0.167 -0.414", "H 4.281 1.167 -1.610", "H 2.985 0.888 -0.423", "H 0.254 -3.795 -2.152", "H -0.454 -2.654 -3.221", "H -1.427 -3.299 -2.067", "H 0.844 -1.021 -3.637", "H -0.617 -0.691 -4.032", "H -3.381 -3.735 -1.159", "H -2.488 -2.973 -0.164"], "saddle 1": ["Si -0.909 4.611 -1.807", "Si 1.369 4.062 -1.670", "Si 2.010 3.925 0.580", "Si 0.769 2.219 1.613", "Si -1.478 2.891 1.551", "Si -2.191 2.998 -0.681", "Si -1.831 0.923 -1.717", "Si 0.425 0.299 -1.548", "Si 1.706 1.948 -2.625", "Si 1.081 -0.010 0.693", "H 0.103 -0.519 1.802", "O 0.772 -1.805 0.796", "O 1.607 -2.808 -0.256", "C 0.818 -3.517 -1.006", "C 1.544 -4.256 -2.102", "O -0.413 -3.586 -0.888", "F -0.777 -4.434 3.102", "O -2.825 -1.079 1.746", "O 1.250 -3.243 2.944", "O -1.998 -3.412 1.102", "H -1.140 5.954 -1.201", "H -1.327 4.690 -3.236", "H 2.176 5.084 -2.400", "H 3.470 3.622 0.644", "H 1.813 5.247 1.245", "H 1.163 2.206 3.061", "H -2.329 1.907 2.282", "H -1.697 4.216 2.201", "H -3.636 3.367 -0.768", "H -2.209 1.025 -3.156", "H -2.705 -0.117 -1.107", "H 0.593 -0.958 -2.336", "H 1.338 1.982 -4.070", "H 3.153 1.596 -2.550", "H 2.564 -0.070 0.854", "H -3.422 -1.117 2.511", "H 1.378 -3.697 -3.037", "H 1.110 -5.259 -2.215", "H 2.622 -4.318 -1.912", "H 0.185 -3.913 3.051", "H -2.300 -2.465 1.362", "H -2.097 -0.498 2.024", "H 1.129 -2.657 2.133", "H 1.996 -3.835 2.748", "H -1.312 -3.369 0.342", "H -1.549 -3.832 1.901"], "the products' complex": ["Si -2.184 1.460 -3.822", "Si -0.342 2.905 -3.624", "Si 1.653 1.667 -3.616", "Si 1.634 0.126 -1.843", "Si -0.201 -1.300 -2.186", "Si -2.195 -0.070 -2.039", "Si -2.391 1.168 -0.054", "Si -0.529 2.575 0.197", "Si -0.500 4.085 -1.602", "Si 1.443 1.298 0.187", "H 0.783 -0.464 1.528", "O 1.478 0.253 1.494", "O -0.288 -1.710 1.565", "C -1.235 -1.896 2.339", "C -2.376 -2.802 1.997", "O -1.331 -1.291 3.497", "F 2.710 -1.782 4.543", "O 0.727 0.132 4.183", "O 1.758 -3.490 0.886", "O 3.282 -1.679 2.217", "H -3.442 2.259 -3.821", "H -2.109 0.728 -5.117", "H -0.329 3.866 -4.765", "H 1.801 0.936 -4.905", "H 2.813 2.593 -3.481", "H 2.900 -0.666 -1.850", "H -0.191 -2.441 -1.236", "H -0.111 -1.861 -3.564", "H -3.365 -0.985 -2.181", "H -3.622 2.003 -0.150", "H -2.546 0.283 1.129", "H -0.633 3.323 1.485", "H 0.655 5.016 -1.468", "H -1.747 4.900 -1.585", "H 2.626 2.179 0.371", "H 2.799 -0.872 1.915", "H -3.162 -2.182 1.534", "H -2.797 -3.273 2.895", "H -2.055 -3.556 1.268", "H -0.513 -0.713 3.718", "H 1.070 0.467 3.328", "H 1.404 -0.522 4.460", "H 0.931 -2.971 0.978", "H 1.930 -3.515 -0.068", "H 2.822 -2.412 1.727", "H 2.973 -1.770 3.534"], "saddle 2": ["Si -1.769 3.920 2.608", "Si -3.012 1.976 3.044", "Si -1.665 0.417 4.168", "Si 0.209 -0.099 2.849", "Si 1.443 1.847 2.397", "Si 0.089 3.400 1.270", "Si -0.653 2.500 -0.768", "Si -1.903 0.556 -0.362", "Si -3.743 1.042 1.019", "Si -0.512 -0.937 0.786", "H 0.821 -0.996 -0.077", "O 2.052 -1.374 -0.531", "O 3.647 -1.726 -1.184", "C 3.867 -1.081 -2.294", "C 5.291 -1.240 -2.787", "O 3.044 -0.392 -2.900", "F 1.243 -3.741 -0.977", "O -0.352 -3.140 -2.610", "O 0.348 -0.706 -3.218", "O -2.799 -3.170 -1.585", "H -2.627 4.917 1.912", "H -1.313 4.520 3.893", "H -4.195 2.310 3.889", "H -1.208 0.977 5.470", "H -2.441 -0.824 4.442", "H 1.062 -1.122 3.518", "H 2.629 1.501 1.567", "H 1.926 2.439 3.675", "H 0.877 4.639 1.005", "H 0.509 2.176 -1.639", "H -1.502 3.498 -1.475", "H -2.367 -0.065 -1.633", "H -4.509 -0.208 1.279", "H -4.640 1.996 0.310", "H -1.045 -2.322 0.858", "H 1.764 -2.343 -0.671", "H 5.268 -1.460 -3.864", "H 5.803 -0.275 -2.641", "H 5.836 -2.024 -2.247", "H 0.390 -3.454 -1.826", "H -0.114 -2.189 -2.873", "H -1.273 -3.126 -2.209", "H 1.311 -0.593 -3.029", "H 0.242 -0.485 -4.156", "H -3.268 -2.344 -1.788", "H -2.763 -3.197 -0.615"]}, "notes_on_the_results": {"doubts": ["By r²SCAN-D4, saddle 2 is lower than saddle 1, so its own lowest path would cross that one."]}, "run_times": ["search by a learned potential (OrbMol-v2) plus a model of solvation, 2 runs (46 atoms): 719 to 1,295 s each on 32 vCPUs (AMD EPYC, Intel Xeon).", "convergence of saddles, with the descents to their ends, by B3LYP-D4 in C-PCM water, in PySCF, 3 runs (46 atoms): 3,453 to 7,303 s each on 32 vCPUs (AMD EPYC, Intel Xeon).", "relaxation of the lowest candidates by B3LYP-D4 in C-PCM water, in PySCF, 3 runs (46 atoms): 1,808 to 1,928 s each on 32 vCPUs (AMD EPYC, Intel Xeon).", "vibrations by B3LYP-D4 in C-PCM water, in PySCF, 26 runs (26 to 46 atoms): 543 to 2,527 s each on 32 vCPUs (AMD EPYC, Intel Xeon).", "def2-TZVPD single points in PySCF, in four functionals in SMD water, and in ωB97M-V also in C-PCM and a vacuum, 7 runs (46 atoms): 1,438 to 2,392 s each on 16 vCPUs (AMD EPYC, Intel Xeon).", "search by a learned potential (OrbMol-v2) plus a model of solvation, 4 runs (20 to 27 atoms): 37 to 1,059 s each on 16 vCPUs (AMD EPYC).", "relaxation of the lowest candidates by B3LYP-D4 in C-PCM water, in PySCF, 2 runs (26 to 27 atoms): 52 to 231 s each on 16 vCPUs (AMD EPYC).", "relaxation of the lowest candidates by B3LYP-D4 in C-PCM water, in PySCF, 4 runs (8 to 20 atoms): 30 to 468 s each on 4 vCPUs (AMD EPYC).", "vibrations by B3LYP-D4 in C-PCM water, in PySCF, 2 runs (20 atoms): 291 to 301 s each on 16 vCPUs (AMD EPYC).", "def2-TZVPD single points in PySCF, in four functionals in SMD water, and in ωB97M-V also in C-PCM and a vacuum, 5 runs (8 to 26 atoms): 44 to 874 s each on 4 vCPUs (AMD EPYC).", "search by a learned potential (OrbMol-v2) plus a model of solvation, 2 runs (8 to 9 atoms): 22 to 279 s each on 4 vCPUs (AMD EPYC).", "vibrations by B3LYP-D4 in C-PCM water, in PySCF, 2 runs (8 to 9 atoms): 50 to 58 s each on 4 vCPUs (AMD EPYC).", "def2-TZVPD single points in PySCF, in four functionals in SMD water, and in ωB97M-V also in C-PCM and a vacuum (27 atoms): 688 s on 8 vCPUs (AMD EPYC)."]}